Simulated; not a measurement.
{"fragment": "SiH2I2", "formula": "SiH2I2", "covered_by": "Cl*, 10 in the cell, or 8.0 a nm²", "face": "tetragonal WSi₂(112)", "about": "Part of a network of reactions for the thermal atomic layer deposition of WSi2 on itself. The slab was cut from the crystal at rev-vdW-DF2's lattice (a = 3.226, c = 7.858 Å), and is 8.4 Å thick, with its lowest 57% of atoms held and Si outermost. In rev-vdW-DF2 it had the lowest surface energy of 19 endings of 9 low-index faces that aren't polar, each in its smallest cell, at chemical potentials midway between those of the film's equilibria with its two neighbouring solids. In rev-vdW-DF2's tests of this slab with Cl, CO and an adatom, a finer k-mesh than the energies' moved an energy of adsorption by up to 0.005 eV (0.3%), a wider cell (where the site was the same) by 0.04 eV (2.4%), and more held layers by 0.09 eV (5.5%), where the percentages are of those energies' mean size. Its outer atoms shift off their symmetric places, in patterns that lie within 0.02 eV a cell of one another. The film is taken to be this form of the crystal, though it may grow in another, or be amorphous.", "method": "Plane-wave PAW DFT in our DFT code. rev-vdW-DF2 made the structures and vibrations, from starts that learned potentials proposed, and r²SCAN+rVV10, optB88-vdW and RPBE are single points on those structures. optB88-vdW is close kin to rev-vdW-DF2, so their agreement shows little. RPBE has no dispersion, so it binds large fragments too weakly, to the slab and to each other. A star marks what is adsorbed. Energies are electronic, with no zero-point energy unless they say so. PET-MAD ran with D3 dispersion. The slab is W24Si60, with its lowest 48 atoms held, in a cell of 1.24 nm² by 27.5 Å, with a dipole correction. Its k-mesh is 2×2 shifted for structures and 3×3 for energies, which are extrapolated from a Gaussian smearing of 0.2 eV. Each energy had a search for lower electronic states. rev-vdW-DF2's also tested for a magnet, and the other methods have spin only where it found one. In a bond or a structure the slab's atoms are marked (s) and the layer's (l), and z is from the slab's highest atom under the layer alone. Atoms count as bonded within 1.22 times the sum of their covalent radii plus 0.1 Å, and hollows of different stacking aren't told apart. Wavenumbers are with the slab held still, so by the reduced mass the stretch of a bond to one of its atoms is too low, by up to about half where that atom is much the lighter. The layer is held still too, so the stretch of a heavy atom's bond to one of its light atoms can be several times too low. The layer's copies are spectators, and whatever the equation names is added to them. Every structure has that same count, which stay whole on the slab but are arranged anew, and its energy is taken against the layer alone, as its own search arranged it, which needn't be the lowest way. What is added can squeeze the spectators into the rest of a small cell, which can cost more than on a wide face at this coverage. Only a metal atom that is added, bare or in a complex, may bond to spectators, and not if one of its ligands is their like. Any other bond to one counts as another species, and so as another step. Whether such a layer would form, or last at a process's temperature, isn't tested here.", "the_layer_alone_in_rev-vdW-DF2": {"copies_by_their_bonds": {"Cl to 1 Si": 9, "Cl to 1 Si and 1 W": 1}, "it_rebuilds_the_face": "It moves atoms of the slab by up to about 1.8 Å."}, "known_errors": ["Against 9 binding energies of H, O and small molecules on Ru, Rh and Ir, derived from measurements, the mean absolute error was 0.33 eV (29% of the mean size) in rev-vdW-DF2, 0.49 (43%) in r²SCAN+rVV10, 0.33 (29%) in optB88-vdW and 0.29 (25%) in RPBE. In rev-vdW-DF2, all of them were too strong. RPBE's error is mostly that of NH₃ and two alkanes, which it binds too weakly or not at all. In rev-vdW-DF2, 7 differences between them of over 0.2 eV (0.61 on average) were 25% off, and 100% had the right sign. So rev-vdW-DF2 missed our pass mark (0.2 eV and 25%, with differences under 50% off and 85% right in sign). Trends between faces are barely tested. No measured case had a halogen, a precursor or a large ligand, or was on Mo or a compound.", "That check is of clean faces. Among spectators only two values were checked, water's binding among O on Ru and CO's barrier to burning among O on Rh (with 0.44 of a layer, against the measured 0.5), and the mean absolute error was 0.18 eV (20% of the mean size) in rev-vdW-DF2, 0.33 (37%) in r²SCAN+rVV10, 0.18 (21%) in optB88-vdW and 0.27 (30%) in RPBE. These are too few for a pass.", "A lower arrangement may exist. A fragment that is no step's reactant has seldom had such a start.", "Of 161 random states and tops on covered faces, a search twice as long from another seed found one lower by over 0.1 eV for 29 (18%), by 1.12 eV at most, and only a higher one for 25. It found one for 1 of the 2 that had none.", "In 14 random cases with no spin in the narrower cells, VASP's r²SCAN+rVV10 gave the saddles' heights over their two ends within 0.008 eV of this program's on average (1.0% of their mean size), and 0.04 eV at worst."], "search": "The learned potential PET-MAD relaxed 112 starts, and then 64 changes to the lowest. The starts brought the free molecule down onto the layer or into a hole in it, or took its poses from the clean face, so a lower form may lie behind a barrier. Some were set aside, as one of the slab's atoms left its site (2 starts); a spectator rose out of contact with the slab (1 start). Another learned potential relaxed the lowest again. DFT relaxed 4 of the proposed structures.", "reaction": "SiH2I2(g) → SiH2I2*", "its_energy_eV": {"covered": {"rev-vdW-DF2": -0.44, "r²SCAN+rVV10": -0.44, "optB88-vdW": -0.59, "RPBE": 0.23, "range": "0.82 eV, 193% of their mean size (0.15 eV without RPBE)", "signs": "differ, but only by RPBE's"}, "clean": {"rev-vdW-DF2": -0.63, "r²SCAN+rVV10": -0.66, "optB88-vdW": -0.7, "RPBE": 0.18}}, "rise_from_the_clean_face_eV": {"rev-vdW-DF2": 0.19, "r²SCAN+rVV10": 0.22, "optB88-vdW": 0.12, "RPBE": 0.05, "range": "0.17 eV, 117% of their mean size (0.10 eV without RPBE)", "signs": "agree"}, "in_rev-vdW-DF2": {"bonded": "it lies clear of the slab", "bonded_on_the_clean_face": "no bond to the slab", "bonds_to_the_slab_Å": "none, and the nearest contact is 3.77 Å", "own_bonds_Å": {"I1–Si2": 2.45, "Si2–H3": 1.49, "Si2–H4": 1.49, "Si2–I5": 2.46}, "bader_charge_e": 0.05, "bader_charges_e": {"I1": -0.5, "Si2": 2.28, "H3": -0.62, "H4": -0.62, "I5": -0.49}, "work_function_eV": {"the_layer_alone": 5.64, "with_it": 5.67}, "wavenumbers_cm-1": "11 11 17 26 32 80 84 311 373 490 639 757 888 2170 2197", "to_the_nearest_spectators_Å": ["I5–Cl(l) 3.69", "I1–Cl(l) 3.95", "Si2–Cl(l) 3.95"], "structure_Å": "I1 0.00 0.00 4.40; Si2 -1.50 -1.61 3.31; H3 -2.86 -1.44 3.88; H4 -1.47 -1.36 1.85; I5 -0.78 -3.92 3.72; Cl(l) -0.27 -3.43 0.10; Cl(l) -1.26 1.82 1.13; Cl(l) -4.63 -0.69 1.09"}, "notes_on_the_results": {"doubts": ["SiH2I2*, with the layer, moves an atom of the slab by about 1.8 Å, so it doesn't simply lie on the face as that was cut."]}, "run_times": ["a search for a fragment's layers with the learned potential PET-MAD (102 atoms): 2,910 s on 16 vCPUs (AMD EPYC).", "anneals by molecular dynamics, and relaxations with a learned potential, and not DFT (94 atoms): 142 s on one shared H100.", "relaxations with a learned potential, and not DFT, 2 runs (94 to 99 atoms): 2 s each on one shared H100.", "rev-vdW-DF2 relaxation of a slab in our DFT code, 9 runs (94 to 99 atoms): 66 to 220 s each on 16 vCPUs (AMD EPYC, Intel Xeon).", "rev-vdW-DF2 single point on a slab in our DFT code, with a search for lower electronic states, 6 runs (94 to 99 atoms): 25 to 579 s each on 16 vCPUs (AMD EPYC, Intel Xeon).", "a search for a fragment's poses with the learned potential PET-MAD (89 atoms): 413 s on 16 vCPUs (AMD EPYC).", "a search for a fragment's poses among spectators with the learned potential PET-MAD (99 atoms): 509 s on 16 vCPUs (Intel Xeon).", "r²SCAN+rVV10 single point on a slab in our DFT code, with a search for lower electronic states, 3 runs (94 to 99 atoms): 117 to 123 s each on 16 vCPUs (AMD EPYC).", "optB88-vdW single point on a slab in our DFT code, with a search for lower electronic states, 3 runs (94 to 99 atoms): 36 to 153 s each on 16 vCPUs (AMD EPYC, Intel Xeon).", "RPBE single point on a slab in our DFT code, with a search for lower electronic states, 3 runs (94 to 99 atoms): 33 to 64 s each on 16 vCPUs (AMD EPYC, Intel Xeon).", "rev-vdW-DF2 force constants of an adsorbate by finite differences in our DFT code (99 atoms): 403 s on 16 vCPUs (AMD EPYC)."]}